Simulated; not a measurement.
{"formula": "Ca3Mn2Cu2Sb4", "space_group": "P-3m1", "property": "altermagnetism and spin splitting", "method": {"name": "r²SCAN", "program": "dft", "known_error": "Its classing of a given order agreed with a second analysis for all 137 antiferromagnets in our tests, so it is as sure as the calculated order and structure."}, "notes": ["In the calculated order, spins are opposed in all of the Mn–Mn pairs at 3.11 Å and in none at 4.46 Å. The real crystal's pattern can be another.", "The values leave out spin–orbit coupling.", "The remaining notes are on the crystal's structure and ground state.", "r²SCAN can give a metal moments that are too large, or that the real one lacks, and can choose the wrong order."], "caution": "The crystal's structure or ground state is in some doubt; see the notes after the results.", "values": {"is_altermagnet": false, "largest_spin_moment_within_a_sphere_μB": 4.22}, "structure": {"cell": {"a": 4.462, "c": 15.733}, "sites": [["Ca", "1a", 0, 0, 0], ["Ca", "2c", 0, 0, 0.2608], ["Mn", "2d", "1/3", "2/3", 0.4448], ["Cu", "2d", "1/3", "2/3", 0.8673], ["Sb", "2d", "1/3", "2/3", 0.1303], ["Sb", "2d", "1/3", "2/3", 0.6176]], "relaxed_in": "r²SCAN", "starting_structure": "a calculated one from the Alexandria database"}, "ground_state": {"method": "r²SCAN", "program": "dft", "energy_above_hull_meV_per_atom": 1, "magnetic_order": "antiferromagnetic"}, "notes_on_the_results": {"notes": ["It isn't an altermagnet, since a translation takes one spin's atoms to the other's, which makes the two spins' bands the same at every k-point. None of the orders that were searched is one.", "The remaining notes are on the crystal's structure and ground state.", "The ground state's bands, in r²SCAN, touch or overlap only slightly, and that functional can close a real gap.", "Spin–orbit coupling takes the ground state's density of states at the Fermi level from 0.03 to 0.08 per eV per atom."]}}